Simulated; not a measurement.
{"formula": "LiC2O2", "space_group": "C2/m", "property": "band gap under pressure", "method": {"name": "r²SCAN, from cells of slightly less and more volume with the shape and atoms relaxed, at 0 K", "program": "dft", "known_error": "In our tests of r²SCAN on nine mostly stiff crystals without moments, the gap's dE/d ln V was on average 1.0 eV from the measured one and its dE/dP 7 meV per GPa, though a soft crystal's error per GPa can be many times that."}, "notes": ["The remaining notes are on the crystal's structure and ground state.", "The gap in r²SCAN is typically 20 to 30% too narrow, by our tests."], "caution": "Some of these results are doubtful; see the notes after them.", "structure": {"cell": {"a": 7.126, "b": 9.53, "c": 3.294, "beta": 101.2}, "sites": [["Li", "4g", 0, 0.1459, 0], ["C", "4h", 0, 0.3914, 0.5], ["C", "4i", 0.3603, 0, 0.334], ["O", "4h", 0, 0.2597, 0.5], ["O", "4i", 0.1925, 0, 0.1342]], "relaxed_in": "r²SCAN", "starting_structure": "a calculated one from the Materials Project"}, "values": {"gap_slope_with_pressure_meV_per_GPa": -25.9, "gap_slope_with_log_volume_eV": 0.91, "least_direct_gap_slope_with_log_volume_eV": 0.35, "hydrostatic_bulk_modulus_GPa": 35.2}, "ground_state": {"method": "r²SCAN", "program": "dft", "energy_above_hull_meV_per_atom": 294, "band_gap_eV": 2.57, "magnetic_order": "none"}, "notes_on_the_results": {"notes": ["With 2% less and more volume (steps of 0.02 in ln V), and the shape and atoms relaxed, the pressure changes by +0.75 and −0.66 GPa, which is a bulk modulus of 35.2 GPa. Each 1% of volume changes a by 0.65%, b by 0.13% and c by 0.45%, and the angles too.", "The r²SCAN gap changes by −18 meV when squeezed and by +19 meV when stretched, so dE/d ln V is 0.91 eV and dE/dP is −25.9 meV per GPa.", "The least direct gap changes by −7 meV when squeezed and by +7 meV when stretched, so its dE/d ln V is 0.35 eV and its dE/dP is −10.0 meV per GPa.", "A slope of under 1 eV in the volume is within the method's error, so even its sign is unsure."]}, "run_times": {"this_property": ["r²SCAN relaxation in a fixed cell, 9 runs (10 atoms, 384 k-points): from 6 s (2 steps) to 19 s (7 steps) on 16 vCPUs, summing to 94 s.", "r²SCAN single point with band energies, 3 runs (10 atoms, 96 k-points, bands at 89 k-points): 7 s each on 4 vCPUs (Intel Xeon), summing to 21 s.", "Together these used 26 vCPU-minutes."]}}